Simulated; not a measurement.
{"formula": "Cs3CuF7", "space_group": "P4/mbm", "property": "Bader charges", "method": {"name": "r²SCAN, with Bader's analysis of the density", "program": "our DFT code", "known_error": "In our tests on over 100 crystals, our DFT code's and VASP's mean charges of an element differed by 0.01 e in the median, and by about 0.3 e at most, in perchlorates, where our DFT code's match a calculation with all the electrons."}, "notes": ["Sites are numbered by element in the order of the structure's list, and are given only where an element's atoms differ by 0.05 e or more.", "A Bader charge is not an oxidation state: in a salt it's usually smaller, and in an alloy it also counts how the atoms share the space.", "Our own script averages the atoms' charges, and gives any maximum of the density on a bond between two like atoms of a non-metal or metalloid to those atoms.", "Electrons between the atoms, as in an electride, count as an atom's unless the density has a maximum there.", "The remaining notes are on the crystal's structure and ground state.", "Without a U, r²SCAN can turn an insulating oxide or halide with moments into a metal.", "r²SCAN can give a metal moments that are too large, or that the real one lacks, and can choose the wrong order."], "caution": "The crystal's structure or ground state is in some doubt; see the notes after the results.", "structure": {"cell": {"a": 8.226, "c": 6.308}, "sites": [["Cs", "2a", 0, 0, 0], ["Cs", "4h", 0.1863, 0.6863, 0.5], ["Cu", "2d", 0, 0.5, 0], ["F", "2b", 0, 0, 0.5], ["F", "4g", 0.1523, 0.6523, 0], ["F", "8k", 0.3869, 0.8869, 0.2101]], "relaxed_in": "r²SCAN", "starting_structure": "a calculated one from the Alexandria database"}, "values": {"mean_charges_e": {"Cs": 0.93, "Cu": 1.8, "F": -0.66}, "charges_of_unlike_sites_e": {"F1": -0.78, "F2": -0.59, "F3": -0.66}, "mean_basin_volumes_Å3": {"Cs": 33.7, "Cu": 6.4, "F": 15.1}}, "ground_state": {"method": "r²SCAN", "program": "our DFT code", "energy_above_hull_meV_per_atom": 2, "magnetic_order": "ferrimagnetic", "kind_of_order_is_decided_in_this_method": false}, "notes_on_the_results": {"notes": ["The remaining notes are on the crystal's structure and ground state.", "The magnetic order is undecided, since the lowest states are too close to rank with confidence.", "In its magnetic order, a distortion strains the crystal by up to 0.4%, which is averaged out in the structure that is given.", "The ground state's Fermi level lies less than 0.1 eV below a gap of about 0.8 eV, with 2 holes between them for every 22 atoms."]}, "run_times": {"this_property": ["Our DFT code, r²SCAN single point with Bader charges (22 atoms, 200 k-points, spin-polarised): 38 s on 16 vCPUs (AMD EPYC)."]}}